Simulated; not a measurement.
{"formula": "V3FeN", "space_group": "Cmcm", "property": "electric field gradients and quadrupole couplings", "method": {"name": "r²SCAN", "program": "dft", "known_error": "In our tests on 74 crystals, none a known magnet or with a U, 83 quadrupole couplings lay typically 10% from the measured ones, but small ones can be far off, and in four salts with nearly degenerate d orbitals Fe's Mössbauer splittings were mostly 1.6 to 3 times too large."}, "notes": ["The gradients are for atoms at rest. Vzz is the tensor's principal value of largest size. A coupling is the size of eQVzz/h, for the isotope's tabulated quadrupole moment Q (Stone, IAEA, INDC(NDS)-0833, 2021). A site's number counts its element's sites in the structure's order.", "The gradients are those of the magnetic state, whose order, uneven filling of the orbitals or slight distortion can give a site a gradient or an asymmetry that the structure's symmetry forbids. Where it makes a site's atoms differ, the largest is given. An NQR line leaves out the hyperfine field of that order, which would split it.", "The remaining notes are on the crystal's structure and ground state.", "r²SCAN can give a metal moments that are too large, or that the real one lacks, and can choose the wrong order."], "caution": "Some of these results are doubtful; see the notes after them.", "values": {"sites": {"V1": {"Vzz_1e21_V_per_m2": 3.09, "asymmetry": 0.94, "Vzz_axis": "along b", "isotope": "51V", "quadrupole_coupling_size_MHz": 3.89, "highest_NQR_line_MHz": 0.754}, "V2": {"Vzz_1e21_V_per_m2": -1.68, "asymmetry": 0.83, "Vzz_axis": "at 46° to its shortest bond (to N)", "isotope": "51V", "quadrupole_coupling_size_MHz": 2.12, "highest_NQR_line_MHz": 0.42}, "Fe": {"Vzz_1e21_V_per_m2": -3.41, "asymmetry": 0.3}, "N": {"Vzz_1e21_V_per_m2": -0.61, "asymmetry": 0.14, "isotope": "14N", "quadrupole_coupling_size_MHz": 0.303, "highest_NQR_line_MHz": 0.238}}}, "structure": {"cell": {"a": 2.876, "b": 10.055, "c": 7.735}, "sites": [["V", "4c", 0, 0.0487, 0.25], ["V", "8f", 0, 0.3678, 0.0487], ["Fe", "4c", 0, 0.7412, 0.25], ["N", "4a", 0, 0, 0]], "relaxed_in": "r²SCAN", "starting_structure": "a calculated one from the Alexandria database"}, "ground_state": {"method": "r²SCAN", "program": "dft", "energy_above_hull_meV_per_atom": 127, "magnetic_order": "antiferromagnetic"}, "notes_on_the_results": {"notes": ["By Löwdin's projections, V1's d orbitals hold 3.94 electrons, and dxy + dx²−y² − (dxz + dyz)/2 − dz² is −0.06, with z along the axis of Vzz; V2's d orbitals hold 3.93 electrons, and dxy + dx²−y² − (dxz + dyz)/2 − dz² is +0.01, with z along the axis of Vzz. These counts move charge from anions to cations, so they compare only between sites with like neighbours, and to about 0.03 electron. A positive imbalance makes Vzz more positive, but uneven p orbitals, which aren't counted, often outweigh it.", "At Fe and N, a coarser mesh of k-points may change the gradient by up to a quarter, or by 0.04 × 10²¹ V/m² where it is small.", "Where the asymmetry is near 1, Vzz's sign and axis say little."]}, "run_times": {"this_property": ["r²SCAN single point with electric field gradients, 2 runs (20 atoms, spin-polarised): 49 s (390 k-points) and 1.7 min (850 k-points) on 16 vCPUs (AMD EPYC).", "r²SCAN single point (20 atoms, 400 k-points, spin-polarised): 5.7 min on 16 vCPUs (Intel Xeon).", "Together these used 2.2 vCPU-hours."]}}